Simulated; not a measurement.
{"formula": "AuRu(PO4)2", "space_group": "P-1", "property": "a calculation that gave no result", "of": {"calculation": "a fit to the energies of spin orders", "settings": {"transition": "Néel"}}, "method": {"name": "a fit to the energies of spin orders, for the crystal as relaxed in r²SCAN", "program": "The DFT code for the ground state"}, "notes": ["The remaining notes are on the crystal's structure and ground state.", "The magnetic orders were compared without spin–orbit coupling, which is strong on Ru, and can change which is lowest.", "r²SCAN can choose the wrong magnetic order, or give one to a crystal that really has none."], "caution": "The crystal's structure or ground state is in some doubt; see the notes after the results.", "structure": {"cell": {"a": 4.694, "b": 4.998, "c": 7.328, "alpha": 81.32, "beta": 87, "gamma": 64.5}, "sites": [["Au", "1a", 0, 0, 0], ["Ru", "1b", 0, 0, 0.5], ["P", "2i", 0.3524, 0.3135, 0.712], ["O", "2i", 0.2253, 0.2243, 0.5542], ["O", "2i", 0.2278, 0.2586, 0.9016], ["O", "2i", 0.2771, 0.8756, 0.2825], ["O", "2i", 0.2886, 0.6448, 0.6674]], "relaxed_in": "r²SCAN", "starting_structure": "a calculated one from the Alexandria database"}, "ground_state": {"method": "r²SCAN", "program": "dft", "energy_above_hull_meV_per_atom": 60, "magnetic_order": "antiferromagnetic"}, "notes_on_the_results": {"notes": ["The calculation in r²SCAN gave no ordering temperature. The couplings were to be fitted to the energies of collinear orders. 13 runs were made, in cells of up to 48 atoms, of which 8 are left out, for moments that changed their sizes or directions. The k-meshes have 36 to 60 points. That leaves too few to fix the couplings, so there are no values. Spins that turn over or change size with their order don't follow a Heisenberg model.", "The remaining notes are on the crystal's structure and ground state.", "The crystal's relaxation began in space group C2/m with 12 atoms in the primitive cell, and didn't keep that symmetry.", "Against the structure on which the magnetic orders were first compared, the lowest one's relaxation strains the crystal by up to 7.1% and shifts atoms by up to 0.40 Å.", "Without a U, the gap in r²SCAN of a compound with moments on an open d shell can be several times too narrow."]}, "run_times": {"this_calculation": ["r²SCAN single point, 13 runs (spin-polarised): from 13 s (24 atoms, 60 k-points) to 36 s (48 atoms, 36 k-points) on 16 vCPUs (AMD EPYC), summing to 4.9 min."]}}